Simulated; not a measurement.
{"formula": "Ca3Mg2Ag", "space_group": "Cmmm", "property": "relaxed structure and formation energy", "method": {"name": "r²SCAN", "program": "dft", "known_error": "On alloys and other crystals with few anions or none in our tests, it missed measured formation enthalpies by 0.05 eV per atom and volumes by 1.5% on average. Its competing phases and elements may have used any of our builds. Put on one zero, their energies agreed within 0.13 meV per atom in nine of ten, but about one magnetic run in fifty ended in another state."}, "notes": ["A learned potential took the relaxation's first steps, and DFT finished it. No distortion of lower symmetry was looked for, except any that an order of spins or orbitals brings, so the crystal may be unstable against one.", "The hull is built from a list of measured and predicted phases of these elements, in the same method. Most of those were relaxed by a learned potential and then loosely by DFT, which in a few left the potential's cell as it was.", "In our tests the cohesive energies of 22 transition metals missed by 0.4 eV per atom on average, and a compound carries its elements' errors in proportion.", "The states at the Fermi level are averaged over about 0.1 eV.", "A label such as Ca1 counts that element's sites, in the structure's order.", "The formation energy is relative to fcc Ca, hcp Mg and fcc Ag."], "structure": {"cell": {"a": 5.4, "b": 16.285, "c": 7.922}, "sites": [["Ca", "4k", 0, 0, 0.2594], ["Ca", "8n", 0, 0.3278, 0.2705], ["Mg", "2b", 0.5, 0, 0], ["Mg", "2c", 0.5, 0, 0.5], ["Mg", "4i", 0, 0.1664, 0], ["Ag", "4j", 0, 0.1546, 0.5]], "relaxed_in": "r²SCAN", "before_relaxation": {"source": "a calculated one from the Alexandria database", "space_group": "Cmmm", "cell": {"a": 5.505, "b": 16.498, "c": 7.691}, "sites": [["Ca", "4k", 0, 0, 0.2573], ["Ca", "8n", 0, 0.3281, 0.2652], ["Mg", "2b", 0.5, 0, 0], ["Mg", "2c", 0.5, 0, 0.5], ["Mg", "4i", 0, 0.1655, 0], ["Ag", "4j", 0, 0.1573, 0.5]]}}, "values": {"formation_energy_eV_per_atom": -0.128, "energy_above_hull_meV_per_atom": 54, "cohesive_energy_eV_per_atom": 2.22, "band_gap_eV": 0.0, "states_at_fermi_level_per_eV_per_atom": 0.82, "unenhanced_sommerfeld_coefficient_mJ_per_K2_per_mol_of_atoms": 1.94, "density_g_per_cm3": 2.64, "volume_Å3_per_atom": 29.03, "magnetic_order": "none", "dimensions_of_bonding": 3, "is_polar": false, "nearest_neighbours_Å": {"Ca–Ag": 3.16, "Ca–Mg": 3.31}, "neighbours": {"Ca1": "2 Ag at 3.16 Å, 6 Mg (2 at 3.31, 2 at 3.39 and 2 at 3.40 Å) and 5 Ca (1 at 3.81 and 4 at 3.89 Å)", "Ca2": "3 Ag (2 at 3.27 and 1 at 3.36 Å), 5 Mg at 3.34 to 3.53 Å and 5 Ca (1 at 3.64, 2 at 3.70 and 2 at 3.89 Å)", "Mg1": "8 Ca (4 at 3.39 and 4 at 3.53 Å)", "Mg2": "8 Ca (4 at 3.31 and 4 at 3.34 Å) and 4 Ag at 3.69 Å", "Mg3": "8 Ca (2 at 3.39, 2 at 3.40 and 4 at 3.45 Å)", "Ag": "8 Ca (2 at 3.16, 4 at 3.27 and 2 at 3.36 Å) and 2 Mg at 3.69 Å"}, "shortest_distances_of_other_pairs_Å": {"Mg–Mg": 3.82}, "lowest_mixture_of_other_formulas": [{"formula": "CaMg2", "space_group": "P6_3/mmc", "share_of_atoms": 0.455, "formation_energy_eV_per_atom": -0.131, "structure_is_from": "the Materials Project"}, {"formula": "Ca5Ag3", "space_group": "I4/mcm", "share_of_atoms": 0.364, "formation_energy_eV_per_atom": -0.257, "structure_is_from": "the Materials Project"}, {"formula": "Ca4MgAg", "space_group": "F-43m", "share_of_atoms": 0.182, "formation_energy_eV_per_atom": -0.155, "structure_is_by_analogy": true}], "energy_above_that_mixture_meV_per_atom": 54}, "notes_on_the_results": {"notes": ["Another structure of this formula, one from Alexandria in space group P4/mmm, lies 8 meV per atom below the crystal. That structure has a formation energy of −0.136 eV per atom and 29.1 Å³ per atom, and is listed with 6 atoms in its primitive cell. On its own mesh of k-points, that structure's gap is zero in r²SCAN.", "No lower state came from starting with parallel or opposed spins."]}, "run_times": {"relaxation_and_ground_state": ["The learned potential PET-MAD, first guess at the structure, which DFT may not use (12 atoms): 11 s on 4 vCPUs (AMD EPYC).", "r²SCAN single point, 2 runs (12 atoms): 20 s (120 k-points, light settings) and 22 s (24 k-points, spin-polarised) on 4 vCPUs (Intel Xeon).", "r²SCAN single point, 8 runs: from 7 s to 16 s (both of those: 12 atoms, 120 k-points, spin-polarised, light settings) on 16 vCPUs, summing to 91 s.", "r²SCAN relaxation, 2 runs (12 atoms, 4 steps): 12 s (120 k-points) and 21 s (300 k-points) on 16 vCPUs (Intel Xeon).", "r²SCAN single point with band energies (12 atoms, 144 k-points, bands at 116 k-points): 29 s on 16 vCPUs (Intel Xeon).", "Together these used 44 vCPU-minutes."]}}